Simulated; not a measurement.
{"film": "amorphous In₂O₃", "guest": "W", "charge": "+6", "method": "Plane-wave PAW DFT in our DFT code, at Γ, in fixed periodic cells with one added atom of the guest. Many starts were proposed by a learned potential, and r²SCAN found every structure here, with a cutoff of 330 eV, coarse grids and a held total spin. Energies are single points at those structures, with a free spin and the program's search for lower electronic states, in r²SCAN, r²SCAN+rVV10 and PBEsol at 570 eV, and in HSE06 and DD-PBE0 at 510 eV. (The cutoffs are smooth, and the program's warnings quote their upper ends, 10% higher.) Another method may prefer another site, spin or path than r²SCAN's. DD-PBE0 is PBE0 with 1/ε∞ of exact exchange, here 0.23. A full shell with a wide gap was tested for a magnetic state only in r²SCAN. There is no spin–orbit coupling, and no thermal or zero-point term. A cell's highest filled and lowest empty Kohn–Sham levels are given where they lie at the guest, shifted for its images, which can put them outside the gap.", "cells": "The film is modelled by 6 periodic cells, with no surface, which were chosen from 8 for a low energy and a wide gap. First the learned potential PET-MAD-S 1.6 quenched them from the melt at a median rate of about 60 K/ps, with springs to keep hot anions from pairing. r²SCAN, in an earlier build of our DFT code, then aged each by keeping whichever of over 100 local disturbances lowered it, and r²SCAN+rVV10 relaxed it to zero stress. This record uses 2 of them.", "check_against_measurements": "This film and charge haven't been checked. In the method's main check, which it missed, singly charged ions' barriers in SiO₂ and As₂Se₃ were about a quarter too low. Six looser comparisons were from 56% too low to 31% too high, and four disputed or doubtful measurements were missed by factors of 2 to 9.", "known_errors": "Cells' barriers scatter by a median 21% of their mean. A missed chain leaves a barrier too high, and a missed site too low. Searched twice as hard from another seed, 11 barriers under 2.8 eV moved by a mean of 7% (37% at worst). Higher ones are usually too high: 11 moved by a mean of 12% (39% at worst), mostly downwards. The RPA, at r²SCAN's structures, differed from 113 full shells' barriers by a mean of 4%, and VASP's r²SCAN from 14 barriers by 1%. In cells four times as large, 9 barriers at charge +1 moved by a mean of 1.4%, and 3 other saddles weren't found again. Real films have rarer and deeper traps, and other defects, than a few small cells do.", "film_alone": {"atoms_in_a_cell": {"In": 42, "O": 63}, "density_g_per_cm3": 7.13, "r²SCAN_permittivity_at_Γ_as_a_median_of_three_cells": {"static": 15.25, "optical": 4.4}, "gap_at_Γ_eV": {"r²SCAN": 1.14, "r²SCAN+rVV10": 1.1, "PBEsol": 0.56, "HSE06": 2.1, "DD-PBE0": 2.64}}, "definitions": "A cell's barrier is the highest top on the lowest chain of hops found that takes the guest from its lowest site to a site at least 10 Å away, and counts from the lowest site. The search, in r²SCAN, pulled the guest from the low sites in many directions, ran elastic bands between some of them, converged the saddles that mattered, and relaxed to both sides of each. The other methods were run only at the first site and r²SCAN's one or two highest tops, so they can miss their own highest. It's that atom's own barrier, with no field and no other defect. The charge is the whole cell's, and the barrier has no correction for its images. The film's strain energy is that of its atoms as they stand, with the guest taken away, over the untouched film. Its lasting change compares the last site with the first, each emptied and relaxed. Two of the film's atoms count as bonded up to 0.33 Å over their covalent radii's sum, unless both are Si, Ge, B or P and they share two or more N, O or C neighbours. A bond is listed as broken or made only if their distance also changes by over 0.5 Å, and a metal's contacts with metals, Si or Ge aren't listed.", "this_charge's_mean_energy_over_the_stablest_at_mid-gap_eV": {"r²SCAN": 0.0, "HSE06": 0.0}, "methods_spread_percent_of_r²SCAN's": 11, "methods_agree_on_the_cells'_order": true, "rates": {"about": "log₁₀ of the rate a second of such a move, from each method's mean barrier, with an assumed prefactor of 10¹³ a second, no field, and the film and the charge unchanged. An error of 0.2 eV is 1.5 powers of ten at 400 °C.", "100 °C": {"r²SCAN": -79.4, "r²SCAN+rVV10": -79.0, "PBEsol": -71.5, "HSE06": -81.7, "DD-PBE0": -81.3, "r²SCAN's_slowest_and_fastest_cells": [-84.7, -74.0]}, "400 °C": {"r²SCAN": -38.2, "r²SCAN+rVV10": -38.0, "PBEsol": -33.9, "HSE06": -39.5, "DD-PBE0": -39.3, "r²SCAN's_slowest_and_fastest_cells": [-41.2, -35.2]}}, "by_cell": {"cell 1": {"search": "207 pulls and 7 bands met 205 sites and 5 converged saddles, in 12,206 force calls, of which the last 5,910 gained little or nothing.", "barrier_eV": {"r²SCAN": 7.24, "r²SCAN+rVV10": 7.21, "PBEsol": 6.75, "HSE06": 7.42, "DD-PBE0": 7.4}, "r²SCAN": {"lowest_site": {"film's_bonds_changed": {"broken": {"In–O": 26}, "made": {"In–O": 22}}, "neighbours_Å": "O 1.77, O 1.86, O 1.87, O 1.95, O 1.97, O 2.31", "guest's_Bader_charge_e": 3.13, "cell's_moment_μB": 0, "film's_strain_energy_eV": 13.17}, "highest_top": {"distance_from_the_lowest_site_Å": 5.1, "film's_bonds_changed_since_then": {"broken": {"In–O": 31}, "made": {"In–O": 30}}, "neighbours_Å": "O 1.84, O 1.84, O 1.85, O 1.86, O 2.03", "guest's_Bader_charge_e": 2.94, "cell's_moment_μB": 0, "film's_strain_energy_eV": 16.39, "atoms_within_3.6_Å_of_the_guest_xyz": "O 1.18 -1.07 0.92; O 0.41 1.26 1.29; O 1.17 0.43 -1.37; O -1.83 -0.04 0.32; O -0.35 -1.87 -0.70; In 2.45 1.42 0.14; In -1.68 2.10 1.17; In -0.34 -0.73 2.92; O -0.97 2.80 -0.83; O -1.49 0.25 -2.77; O -1.17 -2.34 1.84; In -1.98 -1.64 -2.06; In -0.10 1.91 -2.71; O -1.62 0.96 3.03"}, "hops": [{"top_eV": 3.52, "top_is": "the highest point of a pull or a band, as no saddle converged", "next_site_eV": 0.03, "neighbours_there_Å": "O 1.77, O 1.86, O 1.87, O 1.95, O 1.97, O 2.32", "guest_moves_Å": 0.0, "film's_largest_move_Å": 2.9, "lesser_sites_passed": 2}, {"top_eV": 5.36, "top_is": "the highest point of a pull or a band, as no saddle converged", "neighbours_at_the_top_Å": "O 1.77, O 1.85, O 1.88, O 1.90, O 2.02, O 2.73", "next_site_eV": 1.59, "neighbours_there_Å": "O 1.81, O 1.83, O 1.85, O 1.89, O 1.89", "guest_moves_Å": 2.6, "film's_largest_move_Å": 2.2, "lesser_sites_passed": 1}, {"top_eV": 7.24, "top_is": "the highest point of a pull or a band, as no saddle converged", "neighbours_at_the_top_Å": "O 1.84, O 1.84, O 1.85, O 1.86, O 2.03", "next_site_eV": 4.36, "neighbours_there_Å": "O 1.77, O 1.87, O 1.88, O 1.99, O 2.00, O 2.11", "guest_moves_Å": 2.7, "film's_largest_move_Å": 1.9, "lesser_sites_passed": 2}, {"top_eV": 6.13, "top_is": "the highest point of a pull or a band, as no saddle converged", "neighbours_at_the_top_Å": "O 1.79, O 1.80, O 1.87, O 1.88, O 1.97", "next_site_eV": 2.98, "neighbours_there_Å": "O 1.86, O 1.87, O 1.87, O 1.88, O 1.97, O 2.13", "guest_moves_Å": 2.4, "film's_largest_move_Å": 2.8, "lesser_sites_passed": 1}, {"top_eV": 5.33, "top_is": "the highest point of a pull or a band, as no saddle converged", "next_site_eV": 2.19, "neighbours_there_Å": "O 1.87, O 1.87, O 1.87, O 1.90, O 2.03, O 2.03", "guest_moves_Å": 2.4, "film's_largest_move_Å": 1.9, "lesser_sites_passed": 3}, {"top_eV": 5.85, "top_is": "the highest point of a pull or a band, as no saddle converged", "neighbours_at_the_top_Å": "O 1.81, O 1.85, O 1.86, O 1.93, O 2.16, O 2.22", "next_site_eV": 1.02, "neighbours_there_Å": "O 1.83, O 1.85, O 1.90, O 1.91, O 1.93, O 2.15", "guest_moves_Å": 2.7, "film's_largest_move_Å": 2.3}], "film's_bonds_changed_at_the_end": {"broken": {"In–O": 42}, "made": {"In–O": 37}}, "lasting_change_in_the_film_eV": -2.44}}}, "doubts": ["Some of these results are doubtful; see the notes after them."], "notes_on_the_results": {"doubts": ["The highest top in cell 1 is the highest point of a pull or a band, as no saddle converged, so it's rough, and more often too high than too low.", "In cell 2 the guest leaves the film damaged, so a lower way probably exists, which may be a collective one."]}, "run_times": ["further relaxations at one charge, in r²SCAN at the searches' cutoff, in our DFT code, 2 runs (106 atoms): 93 to 94 s each on one H100.", "a stretch of the search for hops, in r²SCAN at the searches' cutoff, in our DFT code, 4 runs (106 atoms): 438 to 900 s each on one H100.", "searches for saddles and their ends with a learned potential, and not DFT, 4 runs (106 atoms): 961 to 1,092 s each on one shared H100.", "single points in r²SCAN, with the search for lower states, in our DFT code, 8 runs (105 to 106 atoms): 148 to 779 s each on 8 vCPUs (AMD EPYC 9755, Intel Xeon 6975P-C).", "single points in r²SCAN, then r²SCAN+rVV10, then PBEsol, with the search for lower states, in our DFT code, 4 runs (106 atoms): 153 to 246 s each on 8 vCPUs (AMD EPYC 9755).", "single points in HSE06, then DD-PBE0, with the search for lower states, in our DFT code, 4 runs (106 atoms): 28 to 37 s each on one H100.", "relaxations of the film with the guest taken out, in r²SCAN at the searches' cutoff, in our DFT code, 2 runs (105 atoms): 449 to 686 s each on 4 vCPUs (AMD EPYC 9755)."]}